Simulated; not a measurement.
{"formula": "Na2CS3", "space_group": "C2/c", "property": "lattice thermal conductivity", "of": {"temperature_K": 600}, "method": {"name": "the phonons' Boltzmann equation by relaxation times, with three-phonon and isotope scattering, and wave-like tunnelling between branches, on forces from r²SCAN", "program": "The DFT code and phono3py 4.13, with our own scripts for the force constants", "known_error": "In our tests near 300 K, some in PBEsol, crystals that were too anharmonic for this method or had imaginary modes came out at 0.3 to 4 times the measured value."}, "notes": ["The crystal is taken as perfectly ordered, and any mixing of its elements on one kind of site, as in a solid solution, would usually lower the conductivity, and greatly if their masses differ widely.", "An element's sites are numbered in the order in which the structure lists them.", "Wavevectors q are in the reciprocal axes of the conventional cell.", "The remaining notes are on the crystal's structure and ground state.", "The gap in r²SCAN is typically 20 to 30% too narrow, by our tests."], "caution": "Some of these results are doubtful; see the notes after them.", "structure": {"cell": {"a": 10.006, "b": 6.329, "c": 8.511, "beta": 107.14}, "sites": [["Na", "8f", 0.1293, 0.2013, 0.108], ["C", "4e", 0, 0.5886, 0.25], ["S", "4e", 0, 0.8607, 0.25], ["S", "8f", 0.132, 0.4512, 0.3873]], "relaxed_in": "r²SCAN", "starting_structure": "a calculated one from the Materials Project"}, "values": {"conductivity_W_per_m_K": null}, "ground_state": {"method": "r²SCAN", "program": "dft", "energy_above_hull_meV_per_atom": 98, "magnetic_order": "none"}, "notes_on_the_results": {"notes": ["The conductivity isn't settled, since the fitted force constants give imaginary phonons, among them one of 7i cm⁻¹ at q = (3/5, 0, −2/7) (in the Brillouin zone of C2/c), with 56% of its kinetic energy on S (33% on S1 and 24% on S2) and 40% on Na, which may be the fit's error or a real instability.", "With the imaginary modes simply left out, phono3py gives 0.51 W/(m K) at 600 K, as a mean over directions, with principal values from 0.47 to 0.54. That is by relaxation times and tunnelling, and without four-phonon scattering. It may be far off, and counts as no value. In our test in DFT, five real crystals with modes of up to 110i cm⁻¹ came out at 0.3 to 1.9 times their measured conductivities.", "A separate calculation of its harmonic spectrum, by frozen waves, found no imaginary mode at its own wavevectors."]}, "run_times": {"this_property": ["Drawing of randomly displaced supercells: 1 s on 4 vCPUs (AMD EPYC).", "r²SCAN single point, 102 runs: from 5 s (48 atoms, 6 k-points) to 14 s (36 atoms, 3×3×3 k-mesh) on 16 vCPUs (AMD EPYC), summing to 15 min.", "r²SCAN single point, 20 runs (36 atoms): from 13 s (6 k-points) to 18 s (2×2×2 k-mesh) on 4 vCPUs (AMD EPYC), summing to 5.6 min.", "r²SCAN DFPT permittivity and Born charges with their ground state (12 atoms, 72 k-points, further k-points of its own for the field's response): 12 s on 16 vCPUs (AMD EPYC).", "phono3py, harmonic phonons, after a fit of force constants to given forces (12 atoms, 630 q-points): 91 s on 16 vCPUs (AMD EPYC).", "phono3py, phonon Boltzmann transport by relaxation times with three-phonon scattering, after a fit of force constants to given forces (12 atoms, 630 q-points): 5.6 min on 16 vCPUs (AMD EPYC).", "Together these used 6.3 vCPU-hours."]}}